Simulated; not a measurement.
{"formula": "Tl2AuBr5", "space_group": "C2/m", "property": "effective masses", "method": {"name": "r²SCAN+rVV10 without spin–orbit coupling or phonons, as the bare bands' conductivity masses, averaged over each edge's carriers at 300 K", "program": "The DFT code and BoltzTraP2 26.3.1", "known_error": "In our tests against HSE06 with spin–orbit coupling, r²SCAN's mean masses were 8% off for the electrons of 12 semiconductors and 13% off for the holes of nine, which were mostly too light."}, "notes": ["A carrier's mass is the harmonic mean over directions.", "The distance to the next band is the least at one k-point, among the states within 0.1 eV of the edge.", "Spin–orbit coupling on its heavy atoms can change the masses markedly.", "Coordinates of k are in the reciprocal axes of the conventional cell."], "caution": "The crystal's structure or ground state is in some doubt; see the notes after the results.", "structure": {"cell": {"a": 9.498, "b": 9.207, "c": 7.265, "beta": 128.47}, "sites": [["Tl", "4i", 0.2938, 0, 0.7112], ["Au", "2a", 0, 0, 0], ["Br", "2d", 0, 0.5, 0.5], ["Br", "8j", 0.0047, 0.19, 0.7651]], "relaxed_in": "r²SCAN+rVV10", "starting_structure": "a calculated one from the Alexandria database"}, "values": {"electron_mass_mₑ": 0.35, "electron_masses_by_direction_mₑ": {"along b": 0.18, "along c": 0.36, "normal to the bc plane": 10}, "electron_density_of_states_mass_mₑ": 1.1, "effective_density_of_conduction_states_at_300_K_per_cm3": 3e+19, "conduction_bottom_at": "zone-boundary point k = (0.5, 0.5, −0.5)", "distance_to_the_next_conduction_band_eV": 2.89, "hole_mass_mₑ": 1.5, "hole_masses_by_direction_mₑ": {"along b": 1.2, "at 12° from a": 1.4, "at 12° from the normal to the ab plane": 2.3}, "hole_density_of_states_mass_mₑ": 3.1, "effective_density_of_valence_states_at_300_K_per_cm3": 1.4e+20, "valence_top_at": "near k = (0.7, 0, 0.05)", "distance_to_the_next_valence_band_eV": 0.04}, "ground_state": {"method": "r²SCAN+rVV10", "program": "dft", "energy_above_hull_meV_per_atom": 20, "magnetic_order": "none"}, "notes_on_the_results": {"notes": ["The remaining notes are on the crystal's structure and ground state.", "In our tests on compounds of Rh, Ir, Pd, Pt or Au with oxygen or a halogen, so narrow a gap in r²SCAN+rVV10 was typically 45 to 65% narrower than HSE06's, which may itself be too wide."]}, "run_times": {"this_property": ["r²SCAN+rVV10 single point with band energies, 5 runs (8 atoms, 36 k-points): from 9 s (bands at 72 k-points) to 17 s (bands at 320 k-points) on 16 vCPUs, summing to 60 s.", "r²SCAN+rVV10 single point with band energies, 2 runs (8 atoms, 36 k-points): 13 s (bands at 1 k-point) and 25 s (bands at 34 k-points) on 4 vCPUs (Intel Xeon).", "BoltzTraP2, band interpolation and Boltzmann transport (8 atoms, 5 bands, 604 irreducible k-points): 28 s on 4 vCPUs (AMD EPYC).", "Together these used 20 vCPU-minutes."]}}